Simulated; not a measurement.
{"formula": "Sc8GeP3Se4", "space_group": "R-3m", "property": "optical response and colour of a metal", "method": {"name": "r²SCAN", "program": "dft", "known_error": "In our tests on 21 metals, its reflectance near 633 nm missed the measured one by 4 percentage points in the median, but by 19 to 28 in copper, TiN and AuAl₂, and in an earlier test by 38 in VN."}, "notes": ["The spectrum is that of independent particles, without local fields or spin–orbit coupling. The free electrons' damping isn't calculated, but taken as 0.1 eV. The transitions between bands are smeared by 0.1 eV, and their lifetimes, which would smooth peaks and dips, are left out.", "A reflectance is a flat surface's at normal incidence, and the colour is that of its mirror reflection in daylight. They and ε are means over polarisations. The film is free-standing and has that mean ε, and the sunlight is AM1.5G. The sphere is far smaller than the wavelength, and a value for a range is a mean over photon energy. The dip is the lowest clear local minimum from 390 to 750 nm, and its place is only rough.", "The lowest plasmon is taken as the first energy at which ε₁ rises through zero with an ε₂ under 2, or under 5 if that zero is sharp. The strongest peak of energy loss can lie far higher. Over 8 eV ε₁ often grazes zero, so the plasmon can be many eV wide, and another zero could have counted. Its energy hasn't been tested against measurement."], "values": {"unscreened_plasma_energy_of_free_electrons_eV": 4.01, "least_unscreened_plasma_energy_over_polarisations_eV": 3.44, "polarisation_of_plasmon_and_onset": "across c", "lowest_plasmon_eV": 17.91, "interband_onset_eV": null, "reflectance_percent": {"450 nm": 32, "550 nm": 33, "633 nm": 34, "650 nm": 34}, "permittivity_at_633_nm": {"ε1": 5.9, "ε2": 9.0}, "dip_in_reflectance": {"wavelength_nm": 490, "reflectance_percent": 30}, "interband_ε2": {"0.5 eV": 2.4, "0.75 eV": 1.1, "1 eV": 2.7, "1.25 eV": 5.0, "1.5 eV": 6.8, "2 eV": 8.8, "3 eV": 8.3, "5 eV": 9.5}, "colour_CIELAB": {"L*": 64, "a*": 2, "b*": 2, "C*": 3}, "sunlight_absorbed_by_an_opaque_piece_percent": 60, "daylight_through_a_10_nm_film_percent": 45, "width_of_hyperbolic_range_eV": 0.07, "absorption_of_a_small_sphere_in_water_um2_per_um3": {"400 to 700 nm": 14, "700 to 1350 nm": 11}, "mean_interband_ε2_from_800_to_2500_nm": 3.4}, "structure": {"cell": {"a": 7.63, "c": 18.947}, "sites": [["Sc", "6c", 0, 0, 0.2579], ["Sc", "18h", 0.1655, 0.8345, 0.5899], ["Ge", "3a", 0, 0, 0], ["P", "9e", 0.5, 0, 0], ["Se", "3b", 0, 0, 0.5], ["Se", "9d", 0.5, 0, 0.5]], "relaxed_in": "r²SCAN", "starting_structure": "a calculated one from the Alexandria database"}, "ground_state": {"method": "r²SCAN", "program": "dft", "energy_above_hull_meV_per_atom": 6, "magnetic_order": "none"}, "notes_on_the_results": {"notes": ["The free electrons' plasma energy is 4.01 eV (4.3 across c and 3.4 along c). The plasmon is given for light polarised across c, where the crystal conducts best. That polarisation's ε₁ first rises through zero at 1.17 eV, but with an ε₂ of 4.4 that is too damped to count as a plasmon. With such a loss a zero counts only if its width is under a fifth of its energy, and this one's width is 0.36 eV. The lowest zero that is sharp, or has little loss, is the plasmon at 17.91 eV. By axis, the lowest plasmons are: none under 8 eV (a zero at 1.17 eV is too damped) across c and 0.87 eV along c.", "Up to 8 eV, the mean ε₂ of the transitions between bands has local peaks of 8.9 at 2.0 eV and 9.4 at 5.0 eV. For light polarised across c, the ε₂ of the transitions between bands is already over 1 at 0.3 eV, the lowest energy that is looked at, so no onset is given. A clear window, in which it stays under 1 just above the plasmon, is looked for only where the plasmon lies under 5 eV.", "At 633 nm, depending on the polarisation, it reflects 33% across c and 36% along c, a contrast of 2 points by the unrounded values.", "Between 0.5 and 5 eV, a small sphere of it in water absorbs with its most prominent peak at 1.04 eV, where its cross-section for each volume is 21 μm² per μm³ and ε is −3.7 + 3.8i for the polarisation that absorbs most. By 5 eV that cross-section has risen further, to 42. The sphere's plasmon needs ε₁ near −3.5 and a small ε₂.", "From 0.94 eV to 1.01 eV the crystal is hyperbolic: ε₁ is negative for one polarisation and positive for another, and in both larger in size than ε₂. The loss matters least at 0.96 eV, where ε is −7.4 + 3.3i across c and 4.8 + 4.4i along c. Its lower end is set by the positive ε₁, and just beyond it ε is 3.4 + 3.6i along c. Its upper end is set by the positive ε₁, and just beyond it ε is 6.3 + 6.5i along c."]}, "run_times": {"this_property": ["r²SCAN single point with independent-particle optics (16 atoms, 6×6×6 k-mesh, 224 bands, k·p interpolation between the k-points): 3.5 min on 4 vCPUs (AMD EPYC)."]}}